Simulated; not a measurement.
{"property": "adsorption energy", "adsorbate": "EtSH", "adsorbate_name": "ethanethiol", "adsorbate_formula": "C2H6S", "surface": "bare anatase TiO₂(101)", "series": ["Adsorption of H2S and the thiols, RSH, on bare anatase TiO₂(101), changing the group R", "Adsorption of ethyl compounds, EtX, on bare anatase TiO₂(101), changing the head group X", "Adsorption of EtSH on bare oxides, changing the oxide", "Adsorption of EtSH on bare TiO₂ and SrTiO₃, changing the form and face"], "definition": "The energy of the slab with one adsorbate, less those of the relaxed clean slab and the free adsorbate, so that a negative one means binding. It has no zero-point, thermal or spin–orbit term.", "method": "Plane-wave PAW DFT, with a dipole correction and Gaussian smearing of 0.01 eV, extrapolated to none. r²SCAN+rVV10 relaxed the slabs at a cutoff of 570 eV with the Γ point. rev-vdW-DF2, RPBE-D3, HSE06-D3 and ωB97M-V are self-consistent single points on those structures, at 510 eV (570 for ωB97M-V). D3 is the dftd3 library's, with zero damping for RPBE and Becke–Johnson damping for HSE06. The free adsorbate is in a box, at Γ, relaxed from a conformer that the learned potential OrbMol chose. The DFT code's cutoffs are the middle of a smooth edge, and its single points have its search for lower electronic states. The slab's runs have no spin, and that with the adsorbate was tested for a magnetic state.", "slab": "The slab was cut from the bulk crystal, with 4 corrugated layers, of which the lowest is held. Its back is bare and relaxed. Its cell has 96 O and 48 Ti, and one adsorbate on one side, which is 0.86 per nm².", "search": "The learned potential PET-MAD with D3 proposed poses from 80 starts and 48 further moves. DFT took a few steps in 10 trials, and went on to relax 5. The search was for the whole molecule, and didn't look for its reactions, whose products may lie much lower. Starts were put in contact, so a barrier may lie between the gas and a structure here.", "known_errors": "Against 25 measured energies of small molecules on bare MgO, TiO₂ and ZnO, r²SCAN+rVV10 passed our check. It missed them by 0.12 eV on average (20% of their mean), always binding too strongly, and changes between like cases by 0.08 eV (23%). The other methods' errors in the energies were 9% in rev-vdW-DF2, 17% in RPBE-D3, 24% in HSE06-D3 and 19% in ωB97M-V. None of those adsorbates had S, so this case counts as unchecked. In 76 adsorptions of molecules on silicon and, less often, its oxide and nitride, mostly weak ones, the mean differences from our values corrected to CCSD(T) were 8% (0.05 eV) for r²SCAN+rVV10, 10% for rev-vdW-DF2, 12% for ωB97M-V, 15% for RPBE-D3 and 17% for HSE06-D3. In 70 random cases, two searches that were at least as thorough as this one differed by over 0.05 eV in five (by up to 1.2 eV, or about 50%), and in a sixth only one of them found a minimum with the molecule whole. So a lower structure is missed in a few per cent or more. In 25 cases, 1.3 to 2 times the area moved the energy by 0.02 eV on average (1%), and 0.19 at most. In 27 cases on nine crystalline faces, a slab half as thick again moved it by 0.01 eV on average (1%) and 0.08 at most, but on rutile TiO₂(110) the thickness moved it by up to 0.3 eV (12%).", "adsorption_energy_eV": {"r²SCAN+rVV10": -1.02, "rev-vdW-DF2": -0.89, "RPBE-D3": -0.89, "HSE06-D3": -1.11, "ωB97M-V": -1.0}, "agreement": "The 5 functionals agree on the sign. They span 0.22 eV, or 22% of r²SCAN+rVV10's value.", "log10_of_the_desorption_rate_per_s": {"about": "Only an estimate, which takes the binding energy for the barrier. Its prefactor of 1e16 per second is assumed, and could be off by two or three powers of ten. Each 0.1 eV of error in the energy is about another, and r²SCAN+rVV10 mostly binds too strongly, so the true rate is probably higher, and may lie outside the range. A reaction may come first.", "150 °C": {"r²SCAN+rVV10": 4, "range_over_the_functionals": [3, 5]}, "300 °C": {"r²SCAN+rVV10": 7, "range_over_the_functionals": [6, 8]}}, "in_r²SCAN+rVV10": {"geometry": {"about": "A bond here is a distance within 0.4 Å of the sum of two covalent radii, or 0.3 Å with H.", "binding": "Its S is bonded to 1 Ti of the surface.", "bonds_to_the_surface": {"adsorbate S (which had bonds to 1 C and 1 H) to surface Ti (which had bonds to 5 O)": {"ang": [2.71], "bond_index_ICOBI": [0.32]}}, "height_of_its_lowest_S_over_the_outermost_O_ang": 1.76, "angles_free_and_adsorbed_deg": {"at its bonded S": [[96.6], [98.6]]}, "largest_move_in_the_slab_but_for_H_ang": {"Ti": 0.13}, "shortest_distance_to_its_periodic_images_ang": 7.4}, "parts_of_the_energy_eV": {"straining_the_slab": 0.15, "straining_the_adsorbate": 0.03, "joining_the_two_in_those_shapes": -1.2}, "rVV10's_term_within_the_whole_eV": -0.29, "bader_charges_e": {"net_on_the_adsorbate's_atoms": 0.11, "at_its_closest_bonds_before_and_after": {"adsorbate S (which had bonds to 1 C and 1 H)": [0.0, -0.06], "surface Ti (which had bonds to 5 O)": [2.29, 2.3]}}, "dipole_of_the_free_adsorbate_debye": 1.72, "shift_of_the_vacuum_level_on_adsorption_eV": -0.59, "other_relaxed_structures": [{"binding": "Its S is bonded to 1 Ti of the surface. It donates 1 hydrogen bond.", "closest_bonds": ["adsorbate S (which had bonds to 1 C and 1 H) to surface Ti (which had bonds to 5 O), 2.71 Å"], "energy_from_the_same_zero_eV": -1.01}, {"binding": "Its H is near enough to the surface's Ti for a long or partial bond.", "closest_bonds": ["adsorbate H (which had bonds to 1 C) to surface Ti (which had bonds to 5 O), 2.56 Å"], "energy_from_the_same_zero_eV": -0.42}], "structure": {"about": "In Å, from the slab's nearest atom, with z along the outward normal.", "cell_ang": [[11.325, 0.0, 0.0], [0.0, 10.247, 0.0], [0.0, 0.0, 34.0]], "adsorbate": ["C 3.88 3.79 2.76", "C 3.40 2.38 2.46", "S 1.71 2.46 1.78", "H 4.90 3.75 3.15", "H 3.89 4.40 1.86", "H 3.24 4.27 3.50", "H 4.03 1.87 1.72", "H 3.36 1.77 3.36", "H 1.57 1.17 1.42"], "nearest_atoms_of_the_slab": ["O 0.00 0.00 0.00", "O 3.72 0.00 0.00", "O 5.63 5.10 0.02", "O 3.77 3.00 -0.65", "Ti 1.86 3.49 -0.72", "O 1.88 5.14 0.07", "O 1.86 1.57 -1.43", "O -0.05 3.00 -0.66", "Ti 3.74 1.17 -1.43", "Ti -0.03 1.17 -1.44", "Ti 5.64 3.50 -0.87", "O 5.64 1.54 -1.41", "O 1.86 -2.11 -0.63"]}}, "orbital_levels_from_the_vacuum_eV": {"about": "A thin slab's edges differ from a thick crystal's, and may be those of either face. An empty level within 1.2 eV of the vacuum is left out.", "r²SCAN+rVV10": {"clean_slab_over_the_whole_zone": {"highest_filled": -7.73, "lowest_empty": -4.96}, "free_adsorbate": {"highest_filled": -5.78}, "clean_slab_on_the_mesh": {"highest_filled": -7.85, "lowest_empty": -4.96}, "with_the_adsorbate_on_the_mesh": {"highest_filled": -6.79, "lowest_empty": -4.38, "shares_of_those_on_the_adsorbate": [0.79, 0.0]}}, "HSE06": {"clean_slab_over_the_whole_zone": {"highest_filled": -8.46, "lowest_empty": -4.55}, "free_adsorbate": {"highest_filled": -6.4}, "clean_slab_on_the_mesh": {"highest_filled": -8.58, "lowest_empty": -4.55}, "with_the_adsorbate_on_the_mesh": {"highest_filled": -7.38, "lowest_empty": -3.98, "shares_of_those_on_the_adsorbate": [0.8, 0.0]}}}, "runs_below": "They are those on the slab with its adsorbate, and any that ran out of memory. The references' had like inputs, and are left out with their warnings. The first steps were stopped after six on purpose, which the DFT code can call a failure.", "run_times": ["search for poses with the learned potential PET-MAD-S 1.6.0 and D3 (153 atoms): 2,027 s on 16 vCPUs (AMD EPYC).", "r²SCAN+rVV10 first steps from several poses in the DFT code, 3 runs (153 atoms): 261 to 515 s each on 8 vCPUs (AMD EPYC).", "r²SCAN+rVV10 relaxation, 5 runs (153 atoms): 61 to 184 s each on 8 vCPUs (AMD EPYC).", "run in the DFT code that needed more memory, 2 runs: 315 to 335 s each on 8 vCPUs (AMD EPYC).", "r²SCAN+rVV10 single point, 2 runs (153 atoms): 173 to 202 s each on 16 vCPUs (AMD EPYC).", "r²SCAN+rVV10 single point (153 atoms): 359 s on 8 vCPUs (AMD EPYC).", "rev-vdW-DF2 and RPBE single points (153 atoms): 80 s on 8 vCPUs (Intel Xeon).", "HSE06 single point (153 atoms): 20 s on one H200.", "ωB97M-V single point (153 atoms): 43 s on one H200."]}